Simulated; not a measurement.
{"formula": "ZrIr2Zn", "space_group": "Fm-3m", "property": "orbital make-up of the electronic states", "method": {"name": "r²SCAN, with Löwdin's projections of the states", "program": "our DFT code", "known_error": "In our tests on 61 crystals, our DFT code and VASP agreed within 0.05 eV on a centre and 1 point on a share nine times in ten, but another choice of orbitals often changes a share by 10 to 60% of itself, and typically moves a centre by 0.1 eV, or by 0.3 for an early metal's d and 0.7 for a metal's p."}, "notes": ["Our DFT code projects the states on free atoms' orbitals, made orthogonal by Löwdin's method, and our own script averages over energy, so counts and shares are approximate.", "A shell's centre is the mean energy of the middle 80% of its filled states, over all its element's atoms, and its marks are the means around their 10% and 90% points. Its count includes its share of the bonds, so a formally empty shell has one too.", "In our tests against measurement (in arXiv:1505.05245 and arXiv:2007.11150), r²SCAN put the d states of Zn and Cd 1.6 to 3.2 eV too high.", "Energies are from the Fermi level, and states are counted down to −12 eV, or −17 for Zr 4d and Zn 3d. A shell may have gaps between its marks, so its centre is a mean and needn't be a level. Weight in a distant band can pull a mark far out, and the centre too.", "Densities of states are of both spins, and are converged to about 5%, except beside narrow peaks and in dips. Those at the Fermi level are averaged over about 0.1 eV, so beside a steep edge they take in its tail.", "The rest of the states lies in shells that aren't named, such as most elements' outer s, or in no orbital, as between the atoms. Most metals' empty p shells aren't projected on, so their neighbours' counts and shares take in part of that weight.", "These states are calculated without spin–orbit coupling, which would split Ir 5d."], "structure": {"cell": {"a": 6.302}, "sites": [["Zr", "4a", 0, 0, 0], ["Ir", "8c", 0.25, 0.25, 0.25], ["Zn", "4b", 0.5, 0.5, 0.5]], "relaxed_in": "r²SCAN", "starting_structure": "a calculated one from the Materials Project"}, "values": {"filled_shells": {"Zr 4d": {"electrons_per_atom": 3.1, "centre_eV": -3.7, "lower_mark_eV": -6.4, "upper_mark_eV": -1.3}, "Ir 5d": {"electrons_per_atom": 8.1, "centre_eV": -3.28, "lower_mark_eV": -5.4, "upper_mark_eV": -1.7}, "Zn 3d": {"electrons_per_atom": 10.0, "centre_eV": -7.45, "lower_mark_eV": -7.6, "upper_mark_eV": -6.6}}, "states_at_the_fermi_level_per_eV_per_atom": 0.075, "mean_states_per_eV_per_atom_in_ranges_from_the_fermi_level": {"−1.5 to 0 eV": 0.33, "−0.3 to 0 eV": 0.05, "0 to 0.3 eV": 0.21, "0 to 1.5 eV": 0.55}, "shares_at_the_fermi_level_percent": {"Ir 5d": 67, "Zr 4d": 20, "Zn 3d": 1, "the rest": 13}, "states_at_the_fermi_level_per_eV_per_atom_of_its_element": {"Zr 4d": 0.06, "Ir 5d": 0.1, "Zn 3d": 0.002}}, "ground_state": {"method": "r²SCAN", "program": "our DFT code", "energy_above_hull_meV_per_atom": 0, "magnetic_order": "none"}, "notes_on_the_results": {"notes": ["Within 1.5 eV of the Fermi level the density of states, per eV and atom and averaged over about 0.1 eV, is highest (0.94) at +0.50 eV. Within 1.5 eV of the Fermi level it is lowest (0.044) at −0.15 eV."]}, "run_times": {"this_property": ["Our DFT code, r²SCAN single point with density of states (4 atoms, 10×10×10 k-mesh, 18×18×18 k-mesh for the density of states): 12 s on 4 vCPUs (AMD EPYC)."]}}